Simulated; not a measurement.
{"series": "MoCl4* + H* → MoCl3* + HCl* on Mo(110)", "what_changes": "the layer that covers the face", "about": "These values are gathered from the members' own records, and the series may have further members that aren't given here. A pair of members is compared in the methods that have both. The methods disagree on it if two put it in opposite orders, each by more than any stated margin, and it's otherwise too close to tell if one is within that margin. Signs are counted likewise. A percentage is null where the mean size is within the margin. Agreement between methods doesn't show that they're right.", "quantities": [{"quantity": "the top above the reactants, in eV", "methods_and_checks": ["Plane-wave PAW DFT. rev-vdW-DF2 made the structures and vibrations, from starts that learned potentials proposed, and r²SCAN+rVV10, optB88-vdW and RPBE are single points on those structures. optB88-vdW is close kin to rev-vdW-DF2, so their agreement shows little. RPBE has no dispersion, so it binds large fragments too weakly, to the slab and to each other. A star marks what is adsorbed. Energies are electronic, with no zero-point energy unless they say so. PET-MAD ran with D3 dispersion. A covered cell keeps its whole layer, and no barrier to getting through that is counted. Against 15 barriers of small molecules on Ru, Rh, Ir and NiAl, derived from measurements (three are those of functionals that match molecular beams, one of them RPBE), the mean absolute error was 0.41 eV (46% of the mean size) in rev-vdW-DF2, 0.50 (55%) in r²SCAN+rVV10, 0.35 (39%) in optB88-vdW and 0.16 (18%) in RPBE. On average rev-vdW-DF2 put the 7 from the gas 0.56 eV (77%) too low, the 5 splittings on the surface 0.29 eV (31%) too low and the 3 recombinations 0.28 eV (22%) too high. In rev-vdW-DF2, 29 differences between them of over 0.2 eV (0.87 on average) were 58% off, and 86% had the right sign. So rev-vdW-DF2 missed our pass mark (0.2 eV and 25%, with differences under 50% off and 85% right in sign). RPBE met it. Trends between faces are barely tested. No measured case had a halogen, a precursor or a large ligand, or was on Mo or a silicide. That check is of clean faces. Among spectators only two values were checked, water's binding among O on Ru and CO's barrier to burning among O on Rh (with 0.44 of a layer, against the measured 0.5), and the mean absolute error was 0.18 eV (20% of the mean size) in rev-vdW-DF2, 0.33 (37%) in r²SCAN+rVV10, 0.18 (21%) in optB88-vdW and 0.27 (30%) in RPBE. These are too few for a pass."], "members": [{"member": "H*, 6 in the cell, or 5.3 a nm²", "note": "On the lowest proposed path DFT found no saddle, and its products relaxed straight back to the reactants. The path may rise further, so the barrier is a lower bound for it. Its own record lists doubts.", "r²SCAN+rVV10": 2.69, "optB88-vdW": 2.62, "RPBE": 2.5}, {"member": "H*, 12 in the cell, or 10.7 a nm²", "note": "On the lowest proposed path DFT couldn't converge this step's saddle, so the barrier is only an estimate, which may be too high or too low. Its own record lists doubts.", "r²SCAN+rVV10": 2.86, "RPBE": 2.38}]}]}